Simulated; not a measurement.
{"formula": "Ga2SnGeS6", "space_group": "Fdd2", "property": "relaxed structure and ground state", "method": {"name": "rVV10", "program": "VASP 6.6.1", "in_general": "The crystal is relaxed with density functional theory in VASP, a plane-wave PAW code, using rVV10, a nonlocal van der Waals functional, with spin. DFT starts from a learned potential's guess (PET-MAD or PET-OMat) where that lies near the starting structure, and from the starting structure too where the guess goes far. A few collinear magnetic orders are tried wherever a moment survives, and the relaxation keeps the starting symmetry unless such an order lowers it. All this is at 0 K, for perfectly ordered crystals, without zero-point energy, spin–orbit coupling or a Hubbard U. VASP gives the energies, forces and stresses, and our own optimiser moves the atoms and the cell, with the stress corrected for the finite cutoff."}, "values": {"volume_Å3_per_atom": 24.39, "density_g_per_cm3": 3.56, "formation_energy_eV_per_atom": -0.526, "band_gap_eV": 1.11, "least_direct_gap_eV": 1.11, "magnetic_order": "none"}, "structure": {"cell": {"a": 7.312, "b": 45.764, "c": 11.663}, "sites": [["Ga", "16b", 0.0086, 0.1846, 0], ["Ga", "16b", 0.0232, 0.1338, 0.2307], ["Sn", "16b", 0.0403, 0.3263, 0.1086], ["Ge", "8a", 0, 0, 0.3183], ["Ge", "8a", 0, 0, 0.8036], ["S", "16b", -0.0049, 0.04, 0.2066], ["S", "16b", 0.0184, 0.3707, 0.9254], ["S", "16b", -0.0092, 0.1442, 0.8904], ["S", "16b", 0.0093, 0.2548, 0.1836], ["S", "16b", 0.0173, 0.0393, 0.6848], ["S", "16b", 0.0904, 0.1814, 0.1898]], "relaxed_in": "rVV10", "starting_structure": "a calculated one from the Materials Project", "before_relaxation": {"space_group": "Fdd2", "cell": {"a": 7.259, "b": 45.747, "c": 12.06}, "sites": [["Ga", "16b", 0.0099, 0.183, 0], ["Ga", "16b", 0.0344, 0.1339, 0.2278], ["Sn", "16b", 0.0325, 0.3236, 0.0823], ["Ge", "8a", 0, 0, 0.3041], ["Ge", "8a", 0, 0, 0.7956], ["S", "16b", 0.0023, 0.0402, 0.2004], ["S", "16b", 0.0024, 0.3684, 0.9187], ["S", "16b", 0.0046, 0.1435, 0.8942], ["S", "16b", 0.0065, 0.2548, 0.1655], ["S", "16b", 0.0135, 0.0392, 0.6837], ["S", "16b", 0.0911, 0.1813, 0.1804]]}}, "notes_on_the_results": {"notes": ["Relaxed Ga₂SnGeS₆: space group Fdd2, 40 atoms in the primitive cell, 24.39 Å³ per atom, 3.56 g/cm³", "Neighbours: Ga1 and Ga2 have 4 S at 2.25 to 2.36 Å [GaS₄ tetrahedron, angles 98 to 121°]. Sn has 6 S at 2.88 to 3.39 Å [2 more S at 3.52 to 3.56 Å]. Ge1 and Ge2 have 4 S at 2.25 to 2.34 Å [GeS₄ tetrahedron, angles 99 to 121°]. S1 and S5 have 1 Ge at 2.25 to 2.27 Å, 1 Ga at 2.30 to 2.36 Å (Ge–S–Ga 99 to 106°) and 1 Sn at 2.99 to 3.20 Å. S2 has 2 Ga at 2.30 and 2.31 Å (100° apart) and 2 Sn at 2.95 and 3.23 Å. S3 has 2 Ga at 2.25 and 2.30 Å (104° apart). S4 has 2 Ge at 2.33 and 2.34 Å (103° apart) and 1 Sn at 3.39 Å. S6 has 2 Ga at 2.29 and 2.30 Å (102° apart) and 1 Sn at 2.88 Å. The shortest Ga–Ge distance is 3.53 Å, Ga–Ga 3.53 Å, Ga–Sn 3.57 Å, Ge–Ge 3.66 Å and Sn–Ge 3.87 Å.", "DFT ends in this structure both from the starting structure and from a learned potential's guess.", "Formation energy: −0.526 eV per atom, from α-Ga (space group Cmce), grey Sn (space group Fd-3m), Ge (space group Fd-3m) and orthorhombic S₈ (space group Fddd).", "Magnetism: no moments survive from a start with parallel spins.", "Band gap (rVV10): 1.11 eV, direct, at Γ."]}, "run_times": {"this_calculation": ["The learned potential PET-MAD, first guess at the structure, which DFT may not use (40 atoms): 12 s on 4 vCPUs (Intel Xeon).", "VASP, rVV10 single point, 3 runs (40 atoms): from 4.2 min to 9.1 min (both of those: 9 k-points, spin-polarised, light settings) on 32 vCPUs, summing to 20 min.", "The learned potential PET-OMat, finite-difference Hessian to precondition DFT's relaxation, 2 runs (40 atoms): 15 to 16 s each on 4 vCPUs (AMD EPYC).", "VASP, rVV10 relaxation, 2 runs (40 atoms): 14 min (9 k-points, 6 steps) and 17 min (15 k-points, 4 steps) on 32 vCPUs (Intel Xeon).", "VASP, rVV10 single point with band energies (40 atoms, 15 k-points, bands at 57 k-points): 65 min on 32 vCPUs (AMD EPYC).", "Together these used 62 vCPU-hours."]}}